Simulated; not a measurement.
{"formula": "Y8NiPd2", "space_group": "C2/m", "property": "magnetic ground state among collinear orders", "method": {"name": "r²SCAN", "program": "dft", "known_error": "On metals of V to Ni other than oxides and halides in our tests, it told rightly whether a magnet has a net moment or is an antiferromagnet in 82 of 96, made strong magnets' net moments 14% too large on average, and gave moments to 13 of 22 that have no magnetic order. Its competing phases and elements may have used any of our builds. Put on one zero, their energies agreed within 0.13 meV per atom in nine of ten, but about one magnetic run in fifty ended in another state."}, "notes": ["The moments are spins alone, and a site's is that within a sphere whose radius is about 0.4 of its atom's shortest bond.", "A label such as Y1 counts that element's sites, in the structure's order.", "Plain r²SCAN's moments in the antiferromagnetic metals that we tested were about right where the measured ones are large, but 1 to 2 μB too high where those are about 2 μB or less. Plain r²SCAN also gives moments, small or large, to many metals that have no magnetic order."], "caution": "Some of these results are doubtful; see the notes after them.", "structure": {"cell": {"a": 17.322, "b": 5.121, "c": 6.722, "beta": 105.38}, "sites": [["Y", "4i", 0.0893, 0, 0.4434], ["Y", "4i", 0.1642, 0, 0.9749], ["Y", "4i", 0.2974, 0, 0.6796], ["Y", "4i", 0.4666, 0, 0.2105], ["Ni", "2a", 0, 0, 0], ["Pd", "4i", 0.3107, 0, 0.2748]], "relaxed_in": "r²SCAN", "starting_structure": "a calculated one from the Alexandria database"}, "values": {"magnetic_order": "antiferromagnetic", "kind_of_order_is_decided_in_this_method": false, "net_moment_μB_per_formula_unit": 0.0, "site_moments_μB": {"Y1": [0.12, -0.12], "Y4": [0.04, -0.04], "Ni": [0.54, -0.54]}, "list_of_orders": [{"order": "the ground state's order (spins opposed in none of the Ni–Ni pairs at 5.11 Å, none at 6.74 Å and all at 9.05 Å)", "energy_meV_per_magnetic_atom": -1.6}, {"order": "parallel spins", "energy_meV_per_magnetic_atom": 0}, {"order": "spins opposed in none of the Ni–Ni pairs at 5.11 Å, half at 6.74 Å and none at 9.05 Å", "energy_meV_per_magnetic_atom": 16.9}, {"order": "spins opposed in none of the Ni–Ni pairs at 5.11 Å, all at 6.74 Å and none at 9.05 Å", "energy_meV_per_magnetic_atom": 23}, {"order": "spins opposed in all of the Ni–Ni pairs at 5.11 Å, none at 6.74 Å and half at 9.05 Å (0.4 μB on Ni)", "energy_meV_per_magnetic_atom": 39}]}, "ground_state": {"method": "r²SCAN", "program": "dft", "energy_above_hull_meV_per_atom": 68}, "notes_on_the_results": {"notes": ["By their coarse meshes of k-points, the list's energies can be several meV off.", "The magnetic order is undecided, since the lowest states are too close to rank with confidence. One of them has a net moment of 1.3 μB per formula unit, and the values are for another. Spins are parallel out to 8.45 Å, and opposed in all of the Ni–Ni pairs at 9.03 Å and in all at 9.79 Å. The spins form alternating (100) layers, 8.4 Å apart.", "This is the lowest state found from eight collinear starts. The list's distances and energies, per Ni, are from rougher runs with fewer k-points, on the structure relaxed from parallel spins. With the two compared states relaxed and with the full k-points, this state lies 2.1 meV per Ni below parallel spins. The list leaves out further states, from +50 up."]}}